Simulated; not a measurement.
{"formula": "BP", "space_group": "F-43m", "property": "a dopant's or impurity's charge states, levels and formation energy", "of": {"defect": "Y on B's site"}, "series": ["Guests on B's site in BP (F-43m)", "Y on B's site in different crystals"], "results": {"r²SCAN": {"method": {"name": "r²SCAN supercell at one k-point, searched from several starting structures in PBEsol, corrected for its size, and set against HSE06's band edges, with the energies of the states that are stable or nearly so from a larger supercell of 128 atoms at four k-points", "program": "VASP 6.6.1 for the supercells and the alignment of the band edges, and our DFT code for the host's permittivities, gap in HSE06 and competing phases, with our own scripts for the search, the relaxations and the size correction", "known_error": "As it's run here, against 16 measured levels of s and p elements on a site (12 in Si or Ge), this method was 0.09 eV off on average, or 7% of the gap (34% at worst), where guessing mid-gap is 31% off. That passed our mark. It gave no value for 2 more. The tests of the method as it's run here weren't blind: the calculation, and our rules for which values count, were refined after results on those cases had been seen, though nothing was fitted to them. Formation energies were checked only for 8 interstitial 3d metals in Si, and were 0.43 eV (16%) from measured ones on average, and mostly too low.", "formation_energies": "They are VASP's, all lowered by 0.04 eV, which is our DFT code's difference from it on single points at a charge of 0, each with its own elements. That is because VASP's PAW files here are lighter."}, "values": {"host_band_gap_in_HSE06_eV": 1.96, "stable_charges": [1, 0], "further_charges_may_be_stable": true, "transition_levels": [{"charges": "+1/0", "above_valence_band_eV": 0.38, "below_conduction_band_eV": 1.58}], "formation_energy_with_fermi_level_at_valence_band_top_eV": {"+1": 7.8, "0": 8.17, "-1": 11.04}, "formation_energy_with_fermi_level_in_mid_gap_eV": 8.17, "growth_for_these_energies": {"favours_the_defect": "most", "chemical_potentials_from_elements_at_0_K_eV": {"Y": -3.71, "B": -0.92}, "in_equilibrium_with": ["solid YP from the Materials Project"]}, "unpaired_electrons": {"+1": 1, "0": 0}, "capture_of_a_carrier": {"check_of_the_relaxation_energy": {"method": "r²SCAN in VASP, on its own structures, corrected for each cell's size", "in_the_first_supercell_at_one_k_point_eV": 0.15, "in_128_atoms_with_four_k_points_eV": 0.32}, "doubt": "In r²SCAN a larger supercell with four k-points makes the relaxation energy 113% higher. Neither cell's value is known to be right. This capture's own is the first cell's, so it and the distance, Huang–Rhys factor, barrier and emission that go with it can't be trusted. The zero-phonon line doesn't depend on it.", "charge_before": 1, "captures": "electron", "zero_phonon_line_eV": 1.58, "relaxation_energy_eV": 0.15, "mean_phonon_energy_meV": 53, "huang_rhys_factor": null, "classical_barrier_to_nonradiative_capture_eV": null, "emission_peak_if_radiative_eV": null, "emission_width_at_300_K_eV": null}}, "bader_charges": {"method": "Bader's partition of r²SCAN's density in our DFT code, on VASP's structures and spins, in units of e. They are usually much smaller than formal charges.", "by_the_cell's_charge": {"+2": {"guest": 1.67, "atom_that_it_replaces": 0.68, "nearest_neighbours": [{"element": "B", "count": 4, "mean_charge": 0.49, "in_the_perfect_crystal": 0.68}, {"element": "P", "count": 4, "mean_charge": -0.88, "in_the_perfect_crystal": -0.68}]}, "+1": {"guest": 1.65, "atom_that_it_replaces": 0.68, "nearest_neighbours": [{"element": "B", "count": 4, "mean_charge": 0.5, "in_the_perfect_crystal": 0.68}, {"element": "P", "count": 4, "mean_charge": -0.88, "in_the_perfect_crystal": -0.68}]}, "0": {"guest": 1.65, "atom_that_it_replaces": 0.68, "nearest_neighbours": [{"element": "B", "count": 4, "mean_charge": 0.49, "in_the_perfect_crystal": 0.68}, {"element": "P", "count": 4, "mean_charge": -0.88, "in_the_perfect_crystal": -0.68}]}}}, "second_code": {"method": "Our DFT code repeated the stable states in r²SCAN as single points on VASP's structures and spins, with its own PAW files and its own energies of the elements. It then searched each for a lower electronic state, with the spin free and the atoms held. The structures, the band edges, any change in a larger supercell and any hydrogen-like estimate are taken from the first calculation, so those aren't checked.", "levels_above_valence_band": {"(+1/0)": {"VASP_eV": 0.38, "dft_eV": 0.36, "difference_as_percent_of_the_gap": -0.8}}, "formation_energy_from_the_elements_in_mid_gap": {"VASP_eV": 5.43, "dft_eV": 5.39, "difference_as_percent": -0.7}, "search_by_charge": {"+2": "It found no state more than 0.05 eV lower.", "+1": "It found no state more than 0.05 eV lower.", "0": "It found no state more than 0.05 eV lower."}}, "g0w0": {"method": "Our DFT code ran G₀W₀ from r²SCAN, without spin–orbit coupling, on the host's own cell, with a k-mesh of 5×5×5, and on the defect's closed shells, with the supercell's 54 sites and one k-point. A closed shell's quasiparticle gives the level with the atoms held, and our own code corrects that for the cell's size, taking its charge as a point. VASP's energy of the relaxation that follows is added where an electron leaves, and subtracted where one arrives. A level that takes several electrons at once is the mean of its steps. These levels weren't converged in the cell's size or checked against measurements, and a d or f level can depend strongly on the functional from which G₀W₀ starts.", "host's_gap_eV": 2.15, "levels": {"(+1/0)": {"r²SCAN's_level_as_percent_of_HSE06's_gap": 19, "G₀W₀'s_level_above_its_valence_band_eV": 0.36, "as_percent_of_its_gap": 17, "steps": [{"from_charge": 0, "to_charge": 1, "G₀W₀'s_level_with_the_atoms_held_eV": 0.82, "r²SCAN's_relaxation_energy_eV": 0.12, "change_in_a_larger_supercell_eV": -0.58}]}}}}, "HSE06": {"method": {"name": "HSE06 supercell at one k-point, with the atoms relaxed from where r²SCAN left them after a search in PBEsol, and corrected for its size, with r²SCAN's changes of energy in a larger supercell of 128 atoms at four k-points", "program": "Our DFT code, after the semilocal runs in VASP 6.6.1, with our own scripts for the search, the relaxations and the size correction", "known_error": "As it's run here, against 18 measured levels of s and p elements on a site (13 in Si or Ge), this method was 0.08 eV off on average, or 9% of the gap (36% at worst), and mostly too high, where guessing mid-gap is 32% off. That passed our mark. The tests of the method as it's run here weren't blind: the calculation, and our rules for which values count, were refined after results on those cases had been seen, though nothing was fitted to them."}, "values": {"host_band_gap_eV": 1.96, "stable_charges": null, "transition_levels": [{"charges": "+2/0", "above_valence_band_eV": null, "below_conduction_band_eV": null}]}}, "DD-RSH-CAM": {"method": {"name": "DD-RSH-CAM supercell at one k-point, with the atoms relaxed from where r²SCAN left them after a search in PBEsol, and corrected for its size, with r²SCAN's changes of energy in a larger supercell of 128 atoms at four k-points", "program": "Our DFT code, after the semilocal runs in VASP 6.6.1, with our own scripts for the search, the relaxations and the size correction", "known_error": "As it's run here, against 16 measured levels of s and p elements on a site (13 in Si or Ge), this method was 0.10 eV off on average, or 10% of the gap (42% at worst), and mostly too high, where guessing mid-gap is 31% off. That passed our mark. It gave no value for 2 more. The tests of the method as it's run here weren't blind: the calculation, and our rules for which values count, were refined after results on those cases had been seen, though nothing was fitted to them."}, "values": {"host_band_gap_eV": 1.95, "stable_charges": null, "transition_levels": [{"charges": "+2/0", "above_valence_band_eV": null, "below_conduction_band_eV": null}]}}}, "agreement": "This defect has settled charges or levels only in r²SCAN, so no other functional confirms them.", "formation_energy_from_the_elements_in_mid_gap": {"about": "The guest comes from its element at 0 K, and any atom that it replaces returns to its own, so no compound limits their chemical potentials. The Fermi level is in the middle of HSE06's gap, and each method has its own lowest charge there. The elements have r²SCAN's structures and magnetic orders in each method, but for weak moments and moves worth under 0.05 eV, and any change that r²SCAN found in a larger supercell is added in each. Unless it's noted otherwise, the r²SCAN and rev-vdW-DF2 values are VASP's, shifted by our DFT code's difference from it on single points in r²SCAN. The HSE06 value comes from the same code and supercells as its levels, with no dispersion forces. The rev-vdW-DF2 value comes from single points in VASP on r²SCAN's structures and spins, at each charge within 0.5 eV of the lowest in r²SCAN. HSE06's and rev-vdW-DF2's formation energies haven't been checked against measurements.", "r²SCAN": {"program": "VASP, shifted towards our DFT code", "charge": 0, "energy_eV": 5.39}, "HSE06": {"no_value": "It isn't settled in this method."}, "rev-vdW-DF2": {"program": "VASP, shifted towards our DFT code", "charge": 0, "energy_eV": 5.11}, "agreement": {"on_the_sign": "they agree", "spread_eV": 0.28, "spread_as_percent_of_the_mean_size": 5}}, "explaining_quantities": {"about": "These are for the first supercell, and the charges that came out stable, except those whose energy is only an estimate. Each functional relaxes from the last one's structure, and stops once it's predicted to gain under 8 meV more (16 in r²SCAN, after its first step), so distances may be a few hundredths of an Å off its own minimum, or still the last one's. One k-point can split bonds that should be equal, by as much as 6% for a soft centre in a narrow gap, and so a splitting of that size doesn't show a real distortion. A guest's move off its site may be false too. Orbitals are Kohn–Sham ones at the supercell's one k-point, which misses the band edges, and count from that functional's own valence-band top with no correction for the cell's charge, so they aren't transition levels. The nearest atoms needn't all be bonded.", "host_band_edges_on_r²SCAN's_structure_with_the_mean_potentials_aligned": {"r²SCAN": {"valence_band_top_eV": 0.0, "conduction_band_bottom_eV": 1.44}, "HSE06": {"valence_band_top_eV": -0.38, "conduction_band_bottom_eV": 1.58}}, "host_static_permittivity_in_r²SCAN_principal_values": [8.8, 8.8, 8.8], "r²SCAN": {"moments_and_shares": "within VASP's atomic spheres", "nearest_atoms_of_the_replaced_atom_Å": {"P": [1.96, 1.96, 1.97, 1.97]}, "by_charge": {"+2": {"is_settled": false, "nearest_atoms_Å": {"P": [2.41, 2.41, 2.59, 2.59, 2.99, 2.99], "B": [2.76, 2.76, 2.76, 2.77]}, "guest_off_its_site_Å": 0.81, "largest_move_of_a_host_atom_Å": 0.78, "the_cell's_moment_μB": 0, "highest_filled_orbital": {"eV": -0.56, "percent_on_the_guest": 13}, "lowest_empty_orbital": {"eV": 0.71, "percent_on_the_guest": 15}}, "+1": {"nearest_atoms_Å": {"P": [2.42, 2.43, 2.59, 2.6, 3.01, 3.02], "B": [2.76, 2.77, 2.77, 2.77]}, "guest_off_its_site_Å": 0.82, "largest_move_of_a_host_atom_Å": 0.81, "the_cell's_moment_μB": 1, "moment_on_the_guest_μB": 0.05, "highest_filled_orbital": {"eV": 0.36, "percent_on_the_guest": 12}, "lowest_empty_orbital": {"eV": 0.96, "percent_on_the_guest": 16}}, "0": {"nearest_atoms_Å": {"P": [2.46, 2.47, 2.59, 2.59, 3.04, 3.05], "B": [2.76, 2.77, 2.78, 2.78]}, "guest_off_its_site_Å": 0.81, "largest_move_of_a_host_atom_Å": 0.86, "the_cell's_moment_μB": 0, "highest_filled_orbital": {"eV": 0.62, "percent_on_the_guest": 12}, "lowest_empty_orbital": {"eV": 2.06, "percent_on_the_guest": 8}}}}, "HSE06": {"moments_and_shares": "Hirshfeld's and Voronoi's, in our DFT code", "nearest_atoms_of_the_replaced_atom_Å": {"P": [1.96, 1.96, 1.97, 1.97]}, "by_charge": {"+2": {"is_settled": false, "nearest_atoms_Å": {"P": [2.42, 2.42, 2.61, 2.61, 2.95, 2.96], "B": [2.74, 2.74, 2.74, 2.75]}, "guest_off_its_site_Å": 0.85, "largest_move_of_a_host_atom_Å": 0.8, "the_cell's_moment_μB": 0, "highest_filled_orbital": {"eV": -0.54, "percent_on_the_guest": 10}, "lowest_empty_orbital": {"eV": 1.24, "percent_on_the_guest": 6}}, "0": {"is_settled": false, "nearest_atoms_Å": {"P": [2.45, 2.48, 2.61, 2.62, 3.01, 3.03], "B": [2.75, 2.76, 2.76, 2.78]}, "guest_off_its_site_Å": 0.84, "largest_move_of_a_host_atom_Å": 0.87, "the_cell's_moment_μB": 0, "highest_filled_orbital": {"eV": 0.68, "percent_on_the_guest": 4}, "lowest_empty_orbital": {"eV": 2.62, "percent_on_the_guest": 2}}}}, "DD-RSH-CAM": {"moments_and_shares": "Hirshfeld's and Voronoi's, in our DFT code", "nearest_atoms_of_the_replaced_atom_Å": {"P": [1.96, 1.96, 1.97, 1.97]}, "by_charge": {"+2": {"is_settled": false, "nearest_atoms_Å": {"P": [2.42, 2.42, 2.61, 2.61, 2.95, 2.95], "B": [2.74, 2.74, 2.74, 2.75]}, "guest_off_its_site_Å": 0.86, "largest_move_of_a_host_atom_Å": 0.81, "the_cell's_moment_μB": 0, "highest_filled_orbital": {"eV": -0.54, "percent_on_the_guest": 10}, "lowest_empty_orbital": {"eV": 1.3, "percent_on_the_guest": 6}}, "0": {"is_settled": false, "nearest_atoms_Å": {"P": [2.48, 2.48, 2.6, 2.6, 3.02, 3.02], "B": [2.75, 2.76, 2.76, 2.77]}, "guest_off_its_site_Å": 0.84, "largest_move_of_a_host_atom_Å": 0.88, "the_cell's_moment_μB": 0, "highest_filled_orbital": {"eV": 0.62, "percent_on_the_guest": 4}, "lowest_empty_orbital": {"eV": 2.61, "percent_on_the_guest": 2}}}}}, "structure": {"host": {"relaxed_in": "r²SCAN", "relaxed_by": "our DFT code", "cell": {"a": 4.536}, "sites": [["B", "4a", 0, 0, 0], ["P", "4c", 0.25, 0.25, 0.25]], "starting_structure": "a measured one from the Crystallography Open Database"}, "defect_in_r²SCAN": {"supercell_vectors_Å": [[-6.804, 0.0, 6.804], [0.0, 6.804, 6.804], [-6.804, 6.804, 0.0]], "the_16_nearest_atoms_from_the_guest_by_charge_Å": {"+2, not settled": [["P", 1.65, 1.64, 0.6], ["P", -1.64, -1.66, 0.6], ["P", -1.17, 1.15, -2.0], ["P", 1.17, -1.17, -1.99], ["B", -2.33, -0.04, 1.47], ["B", 0.04, 2.34, 1.47], ["B", 2.34, 0.02, 1.47], ["B", -0.03, -2.35, 1.47], ["P", -1.1, 1.1, 2.55], ["P", 1.11, -1.11, 2.55], ["B", -2.26, 2.26, -0.82], ["B", 2.27, -2.27, -0.82], ["B", 2.33, 2.32, -0.99], ["B", -2.32, -2.33, -0.99], ["P", -1.12, 3.41, 0.29], ["P", -3.41, 1.12, 0.29]], "+1": [["P", -1.64, -1.65, 0.66], ["P", 1.66, 1.65, 0.67], ["P", 1.17, -1.16, -1.99], ["P", -1.16, 1.16, -2.02], ["B", -2.32, -0.01, 1.49], ["B", 0.02, 2.33, 1.49], ["B", 0.01, -2.34, 1.49], ["B", 2.34, 0.0, 1.49], ["P", -1.11, 1.12, 2.57], ["P", 1.13, -1.12, 2.57], ["B", -2.26, 2.27, -0.83], ["B", 2.28, -2.27, -0.83], ["B", -2.3, -2.31, -0.96], ["B", 2.32, 2.31, -0.96], ["P", -3.4, 1.13, 0.29], ["P", -1.12, 3.41, 0.29]], "0": [["P", -1.65, -1.68, 0.74], ["P", 1.68, 1.66, 0.74], ["P", -1.16, 1.16, -2.01], ["P", 1.18, -1.17, -1.99], ["B", -2.31, 0.01, 1.51], ["B", 0.0, 2.33, 1.51], ["B", 0.03, -2.34, 1.51], ["B", 2.34, -0.02, 1.5], ["P", -1.11, 1.12, 2.59], ["P", 1.14, -1.14, 2.59], ["B", -2.26, 2.27, -0.83], ["B", 2.29, -2.28, -0.83], ["B", -2.28, -2.31, -0.93], ["B", 2.31, 2.29, -0.93], ["P", -3.39, 1.12, 0.3], ["P", -1.12, 3.4, 0.3]]}}}, "notes": {"on all the methods": ["Charges from +2 to −2 were calculated, in a supercell of 54 atoms whose images lie 9.6 Å apart. There, at one mean-value k-point, away from Γ, VASP relaxed 40 defect structures with PBEsol, and then, with r²SCAN, the best at each charge that the defect held. A relaxation stops, often at its first step in the second functional, once it is predicted to gain under 4 meV more in the first or 8 meV in the second (16 after its first step), and that gain is counted. One that runs out of steps may have up to 50 meV left. The size correction (after Kumagai and Oba) uses a static permittivity of 8.8. Of the structures in PBEsol, 20 began from random distortions, at charges of +2, +1 and 0. Where PBEsol left other forms near the best there, the lowest few were relaxed in r²SCAN too. Last, four in PBEsol began from the best structure of a nearby charge. That stage found no clearly lower state that is counted.", "An electron that might trap itself beside it wasn't sought.", "This Y has no valence electron left to give once the defect's charge is 0, so at +2 the further holes are on the host's atoms.", "At a charge of +1 the larger supercell changed the energy by far more than is usual, so the two cells may have relaxed to different structures, and the energies and levels there are less sure. The capture's numbers may then be far off, since its energy includes that change, and its relaxation is the first cell's.", "Only the nearest neighbours are listed, so longer bonds may be left out.", "Every value leaves out spin–orbit coupling, which in r²SCAN hardly changes the host's gap.", "The host was relaxed with its symmetry kept. On a coarser k-mesh that both codes took, VASP's gap with the supercell's PAW files differs from our DFT code's in HSE06 by −0.009 eV (−0.5%), and in DD-RSH-CAM by +0.012 eV (+0.6%).", "DD-RSH-CAM's share of exact exchange comes from the electronic permittivity in r²SCAN, and wasn't made self-consistent. Fitted to the screening in the random-phase approximation on r²SCAN's bands, its inverse range is 1.42 Å⁻¹.", "The search can still miss a lower structure. In 91 settled defects of a random sample, twelve further random starting structures at each charge that they held lowered the least energy at some Fermi level by over 0.1 eV in 11, in r²SCAN's first supercell. The median of those falls was 0.4 eV (17% of the gap), and the largest 1.9 eV. Counting unstable charges too, 27 of 424 states fell by over 0.1 eV. This record's values include no such further random structures.", "To scale any error here, 0.1 eV is 5.1% of this crystal's gap in HSE06. The tests and other runs of ours that the methods' notes cite mostly used earlier builds of the programs."], "on r²SCAN": ["Aligned by the mean electrostatic potential, HSE06's valence-band top lies 0.38 eV below r²SCAN's, and its conduction-band bottom 0.14 eV above r²SCAN's, whose gap is 1.44 eV with the supercell's settings. Unless it is said below, a deep level stays put while those edges move, so its depth changes by that edge's shift.", "With r²SCAN, VASP also relaxed the states that are stable or nearly so in a larger supercell, of 128 atoms whose images lie 12.8 Å apart, and corrected them likewise. That changed their energies by +0.79 eV at +1 and +0.22 eV at 0. In that cell they and the perfect crystal were last relaxed with four k-points in place of one, which by itself changed their energies by up to 0.21 eV. One more state was run in that cell, but at a charge of +2, a carrier that was held in the first cell didn't stay localised there by our test, which can be too strict, so its energy is less sure. The results include those changes, while the structures and the relaxation that follows a capture are the first cell's. Any other charge takes the change of the nearest one that was repeated. Counting from the valence-band top, the first cell alone gave (+2/+1) at 0.32 eV; (+1/0) at 0.95 eV. Not all of that is settled. A still larger cell might move (+1/0) and the formation energy by up to as much again, either way.", "At a charge of 0, it has 4 P at 2.46 to 2.59 Å and 4 B at 2.77 Å, where B had 4 P at 1.96 Å, and lies 0.8 Å off the site, and 2 P atoms have moved 0.9 Å away from the defect's site, and two P have formed a bond of 2.50 Å. At a charge of +1, with one unpaired electron and 70% of the atoms' spin on two P, two B and one Y, it has 4 P at 2.42 to 2.60 Å and 4 B at 2.77 Å, where B had 4 P at 1.96 Å, and lies 0.8 Å off the site, and 2 P atoms have moved 0.8 Å away from the defect's site, and two P have formed a bond of 2.50 Å. At a charge of +2, it has 4 P at 2.41 to 2.59 Å and 4 B at 2.76 Å, where B had 4 P at 1.96 Å, and lies 0.8 Å off the site, and 2 P atoms have moved 0.8 Å away from the defect's site, and two P have formed a bond of 2.48 Å.", "At a charge of +1 the defect can capture an electron from the conduction-band bottom, which frees 1.58 eV. The atoms then move, by 0.8 amu^½ Å in mass-weighted distance, and give 0.15 eV to phonons. By the forces that set off that motion, the phonons' mean energy is 53 meV. Any error in HSE06's gap passes into these energies. In our tests of an earlier version of this method in GaN, emission peaks were 0.15 to 0.9 eV too low, or 4 to 26% of its gap. In r²SCAN a larger supercell with four k-points makes the relaxation energy 113% higher. Neither cell's value is known to be right. This capture's own is the first cell's, so it and the distance, Huang–Rhys factor, barrier and emission that go with it can't be trusted. The zero-phonon line doesn't depend on it.", "At a charge of +2 the larger supercell gave no usable energy for its lowest state, so that charge's energy and levels aren't settled. Whether a charge more positive than +1 is stable isn't known, since that turns on an energy that this method can't give.", "These numbers aren't settled, and are only for information. With the Fermi level at the valence-band top, the formation energy came out at 7.48 eV at a charge of +2. Counted from the valence-band top, the runs put the level (+2/+1) at 0.32 eV.", "With the Fermi level at the valence-band top, the formation energy is 13.96 eV at a charge of −2. By these runs that charge is never stable, and in a larger cell the defect may not keep it.", "The supercell's shape and volume were held, and the strain around this Y reaches its images, so the formation energies may be too high or too low.", "At a charge of −1, where it isn't stable, the last carriers may be the band's own, which only so small a cell holds near the defect. The level (+1/0) lies inside r²SCAN's own valence band, and would leave the gap if it moved with that edge to HSE06's. Where Y has a partly filled d shell, its levels are less sure, since r²SCAN misplaces such a shell.", "The chemical potentials rest on energies at 0 K in r²SCAN, by our DFT code, of the elements, the host and any competing phases, each relaxed within its symmetry and searched for lower magnetic states in small cells. Those phases were picked from lists of known and predicted crystals by earlier calculations and learned potentials' estimates, so one may have been missed. Unmeasured cells that seem to be only the host with a little of the guest weren't counted.", "The formation energy depends only on the difference between the two chemical potentials, and other pairs may give the same."], "on HSE06": ["Our DFT code then relaxed the perfect cell and five of the defect's structures in HSE06, on the same lattice. The perfect cell's atoms hardly moved. The valence-band top is the perfect cell's highest level, moved by HSE06's step from its k-point to the true top, and the gap of 2.0 eV is HSE06's by our DFT code.", "The study in r²SCAN has these doubts. At a charge of +2 the larger supercell gave no usable energy for its lowest state, so that charge's energy and levels aren't settled. Whether a charge more positive than +1 is stable isn't known, since that turns on an energy that this method can't give. The hybrid started only from its structures, so a level beside a charge of +2 isn't settled here either.", "At each structure's end our DFT code searched for a lower electronic state, with the net spin free. The atoms were held in that search, so it can miss a state that is lower only once they have moved. For the states that count it found none more than 0.03 eV lower.", "With r²SCAN, VASP also relaxed the states that are stable or nearly so in a larger supercell, of 128 atoms whose images lie 12.8 Å apart, and corrected them likewise. That changed their energies by +0.79 eV at +1 and +0.22 eV at 0. In that cell they and the perfect crystal were last relaxed with four k-points in place of one, which by itself changed their energies by up to 0.21 eV. One more state was run in that cell, but at a charge of +2, a carrier that was held in the first cell didn't stay localised there by our test, which can be too strict, so its energy is less sure. HSE06 wasn't run in that cell, and its energies at those charges are given the same changes. A still larger cell might move a level by up to as much again, either way. Any other charge takes the change of the nearest one that was repeated.", "As the Fermi level rises through the gap, the defect's charge seems to go from +2 to 0. (+2/0) isn't settled, and came out 0.27 eV above the valence-band top and 1.69 eV below the conduction-band bottom. It takes more than one electron at once, but there the charge +1 lies 0.00 eV higher, so near that a negative U isn't shown. No negative state was found to be stable in the gap.", "Counting from the valence-band top, the study from r²SCAN's energies, in the same gap, has (+2/+1) at 0.32 eV; (+1/0) at 0.38 eV. Not all of that study's levels are settled.", "At a charge of 0, it has 4 P at 2.45 to 2.62 Å and 4 B at 2.76 Å, where B had 4 P at 1.96 Å, and lies 0.8 Å off the site, and 2 P atoms have moved 0.9 Å away from the defect's site, and two P have formed a bond of 2.50 Å. At a charge of +2, it has 4 P at 2.42 to 2.61 Å and 4 B at 2.74 Å, where B had 4 P at 1.96 Å, and lies 0.8 Å off the site, and 2 P atoms have moved 0.8 Å away from the defect's site, and two P have formed a bond of 2.46 Å.", "The defect's own relaxation in HSE06 gained 0.01 eV at +2, 0.01 eV at +1, 0.01 eV at 0, 0.01 eV at −1 and 0.01 eV at −2.", "The following capture's numbers are only for information, and aren't settled, since one of its two states isn't counted as stable. At a charge of +2 the defect can capture an electron from the conduction-band bottom, which frees 1.69 eV. The atoms then move, by 1.2 amu^½ Å in mass-weighted distance, and give 0.19 eV to phonons, so the emission peaks at 1.50 eV. By the forces that set off that motion, the phonons' mean energy is 48 meV, and so the Huang–Rhys factor is 4.0. That makes the band 0.23 eV wide at half its height in the cold, and 0.27 eV at 300 K. The two states' parabolas cross 2.9 eV up, which is the classical barrier to capture without light. Any error in HSE06's gap passes into these energies. This capture is at the level (+2/+1), 0.27 eV above the valence-band top and 1.69 eV below the conduction-band bottom. That isn't among the levels above, since the state at a charge of +1 misses being stable by 0.00 eV where it comes nearest. In that state, with one unpaired electron and 54% of the atoms' spin on three P and two B, it has 4 P at 2.43 to 2.61 Å and 4 B at 2.76 Å, where B had 4 P at 1.96 Å, and lies 0.8 Å off the site, and 2 P atoms have moved 0.8 Å away from the defect's site, and two P have formed a bond of 2.49 Å.", "That near the valence-band top, and at so high a charge, (+2/0) may not lie in the gap at all, given the error of the correction for the cell's size."], "on DD-RSH-CAM": ["Our DFT code then relaxed the perfect cell and five of the defect's structures in DD-RSH-CAM, on the same lattice. The perfect cell's atoms hardly moved. The valence-band top is the perfect cell's highest level, moved by DD-RSH-CAM's step from its k-point to the true top, and the gap of 2.0 eV is DD-RSH-CAM's by our DFT code. DD-RSH-CAM's share of exact exchange falls from 100% at short range to 11% at long range, which is the inverse of the crystal's electronic permittivity, and is half way between at 0.3 Å.", "The study in r²SCAN has these doubts. At a charge of +2 the larger supercell gave no usable energy for its lowest state, so that charge's energy and levels aren't settled. Whether a charge more positive than +1 is stable isn't known, since that turns on an energy that this method can't give. The hybrid started only from its structures, so a level beside a charge of +2 isn't settled here either.", "At each structure's end our DFT code searched for a lower electronic state, with the net spin free. The atoms were held in that search, so it can miss a state that is lower only once they have moved. For the states that count it found none more than 0.03 eV lower.", "With r²SCAN, VASP also relaxed the states that are stable or nearly so in a larger supercell, of 128 atoms whose images lie 12.8 Å apart, and corrected them likewise. That changed their energies by +0.79 eV at +1 and +0.22 eV at 0. In that cell they and the perfect crystal were last relaxed with four k-points in place of one, which by itself changed their energies by up to 0.21 eV. One more state was run in that cell, but at a charge of +2, a carrier that was held in the first cell didn't stay localised there by our test, which can be too strict, so its energy is less sure. DD-RSH-CAM wasn't run in that cell, and its energies at those charges are given the same changes. A still larger cell might move a level by up to as much again, either way. Any other charge takes the change of the nearest one that was repeated.", "As the Fermi level rises through the gap, the defect's charge seems to go from +2 to 0. (+2/0) isn't settled, and came out 0.28 eV above the valence-band top and 1.67 eV below the conduction-band bottom. It takes more than one electron at once, but there the charge +1 lies 0.01 eV higher, so near that a negative U isn't shown. No negative state was found to be stable in the gap.", "Counting from the valence-band top, the study from r²SCAN's energies, in HSE06's gap of 2.0 eV, has (+2/+1) at 0.32 eV; (+1/0) at 0.38 eV. That puts (+2/+1) 1.64 eV and (+1/0) 1.58 eV below HSE06's conduction-band bottom. Not all of that study's levels are settled.", "At a charge of 0, it has 6 P at 2.48 to 3.02 Å and 4 B at 2.76 Å, where B had 4 P at 1.96 Å, and lies 0.8 Å off the site, and 2 P atoms have moved 0.9 Å away from the defect's site, and two P have formed a bond of 2.49 Å. At a charge of +2, it has 5 P at 2.42 to 2.95 Å and 4 B at 2.74 Å, where B had 4 P at 1.96 Å, and lies 0.9 Å off the site, and 2 P atoms have moved 0.8 Å away from the defect's site, and two P have formed a bond of 2.46 Å.", "The defect's own relaxation in DD-RSH-CAM gained 0.02 eV at +2, 0.01 eV at +1, 0.01 eV at 0, 0.01 eV at −1 and 0.01 eV at −2.", "The following capture's numbers are only for information, and aren't settled, since one of its two states isn't counted as stable. At a charge of +2 the defect can capture an electron from the conduction-band bottom, which frees 1.66 eV. The atoms then move, by 1.2 amu^½ Å in mass-weighted distance, and give 0.18 eV to phonons, so the emission peaks at 1.48 eV. By the forces that set off that motion, the phonons' mean energy is 49 meV, and so the Huang–Rhys factor is 3.7. That makes the band 0.22 eV wide at half its height in the cold, and 0.26 eV at 300 K. The two states' parabolas cross 3.0 eV up, which is the classical barrier to capture without light. Any error in DD-RSH-CAM's gap passes into these energies. This capture is at the level (+2/+1), 0.29 eV above the valence-band top and 1.66 eV below the conduction-band bottom. That isn't among the levels above, since the state at a charge of +1 misses being stable by 0.01 eV where it comes nearest. In that state, with one unpaired electron and 52% of the atoms' spin on three P and two B, it has 4 P at 2.44 to 2.61 Å and 4 B at 2.75 Å, where B had 4 P at 1.96 Å, and lies 0.8 Å off the site, and 2 P atoms have moved 0.8 Å away from the defect's site, and two P have formed a bond of 2.48 Å.", "That near the valence-band top, and at so high a charge, (+2/0) may not lie in the gap at all, given the error of the correction for the cell's size."]}, "run_times": ["HSE06 single point, with a search for lower states, in our DFT code (54 atoms): 9 s on one H200.", "HSE06 relaxation, with a search for lower states, in our DFT code (54 atoms): 11 s on one H200.", "HSE06 band edges of the host in our DFT code (2 atoms): 4 s on 16 vCPUs (AMD EPYC).", "HSE06 relaxation, with a search for lower states, in our DFT code, 5 runs (54 atoms): 72 to 213 s each on 8 vCPUs (Intel Xeon).", "DD-RSH-CAM single point, with a search for lower states, in our DFT code (54 atoms): 12 s on one H200.", "DD-RSH-CAM relaxation, with a search for lower states, in our DFT code (54 atoms): 9 s on one H200.", "DD-RSH-CAM band edges of the host in our DFT code (2 atoms): 5 s on 16 vCPUs (AMD EPYC).", "DD-RSH-CAM relaxation, with a search for lower states, in our DFT code, 5 runs (54 atoms): 143 to 367 s each on 8 vCPUs (Intel Xeon).", "HSE06 single point, with a search for lower states, in our DFT code (54 atoms): 66 s on 8 vCPUs (Intel Xeon).", "DD-RSH-CAM single point, with a search for lower states, in our DFT code (54 atoms): 68 s on 8 vCPUs (AMD EPYC).", "HSE06 single point of a reference in our DFT code, 2 runs (2 to 12 atoms): 18 to 20 s each on 8 vCPUs (AMD EPYC).", "r²SCAN single point, with a search for lower states, in our DFT code, 4 runs (54 atoms): 17 to 31 s each on 8 vCPUs (AMD EPYC).", "r²SCAN single point of a reference in our DFT code, 2 runs (2 to 12 atoms): 3 to 11 s each on 8 vCPUs (AMD EPYC).", "G₀W₀ of the host in our DFT code (2 atoms): 12 s on 16 vCPUs (Intel Xeon).", "G₀W₀ of a doped supercell in our DFT code, 2 runs (54 atoms): 16 to 47 s each on 16 vCPUs (Intel Xeon)."]}